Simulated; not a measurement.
{"formula": "Y4Co3", "space_group": "R-3m", "property": "relaxed structure and formation energy", "method": {"name": "r²SCAN", "program": "dft", "known_error": "On magnetic metals in our tests, it missed measured formation enthalpies by 0.08 eV per atom and volumes by 2% on average. Its competing phases and elements may have used any of our builds. Put on one zero, their energies agreed within 0.13 meV per atom in nine of ten, but about one magnetic run in fifty ended in another state."}, "notes": ["A learned potential took the relaxation's first steps, and DFT finished it. No distortion of lower symmetry was looked for, except any that an order of spins or orbitals brings, so the crystal may be unstable against one.", "The hull is built from a list of measured and predicted phases of these elements, in the same method. Most of those were relaxed by a learned potential and then loosely by DFT, which in a few left the potential's cell as it was.", "In our tests the cohesive energies of 22 transition metals missed by 0.4 eV per atom on average, and a compound carries its elements' errors in proportion.", "The states at the Fermi level are averaged over about 0.1 eV.", "A label such as Y1 counts that element's sites, in the structure's order.", "The formation energy is relative to hcp Y (ferromagnetic in r²SCAN, unlike the real metal; the moments lower that metal by about 40 meV per Y atom) and ferromagnetic fcc Co (lower in r²SCAN than its usual form).", "r²SCAN puts the magnetic metals Cr, Fe and Co too low in energy beside many of their compounds, so one that has been made can seem unstable, most of all where that element is among its competing phases. In our tests, the formation energies of CoSb, Co₂P, Zr₂Co, HfCo₂, FeGe, FeSi and Cr₃Si lay about 0.1 to 0.2 eV per atom above measured ones, but those of Pt's alloys with Cr or Fe (CrPt₃, FePt, FePt₃ and Fe₃Pt) lay about as far below.", "r²SCAN can give a metal moments that are too large, or that the real one lacks, and can choose the wrong order."], "caution": "Some of these results are doubtful; see the notes after them.", "structure": {"cell": {"a": 4.764, "c": 23.236}, "sites": [["Y", "6c", 0, 0, 0.1252], ["Y", "6c", 0, 0, 0.376], ["Co", "3a", 0, 0, 0], ["Co", "6c", 0, 0, 0.2525]], "relaxed_in": "r²SCAN", "before_relaxation": {"source": "a guess, made by putting other elements into a known structure and scaling its cell", "space_group": "R-3m", "cell": {"a": 4.669, "c": 22.897}, "sites": [["Y", "6c", 0, 0, 0.1268], ["Y", "6c", 0, 0, 0.378], ["Co", "3a", 0, 0, 0], ["Co", "6c", 0, 0, 0.2509]]}}, "values": {"formation_energy_eV_per_atom": -0.005, "energy_above_hull_meV_per_atom": 95, "cohesive_energy_eV_per_atom": 4.38, "band_gap_eV": 0.0, "states_at_fermi_level_per_eV_per_atom": 0.3, "unenhanced_sommerfeld_coefficient_mJ_per_K2_per_mol_of_atoms": 0.7, "density_g_per_cm3": 5.81, "volume_Å3_per_atom": 21.75, "magnetic_order": "antiferromagnetic", "kind_of_order_is_decided_in_this_method": true, "net_moment_μB_per_formula_unit": 0.0, "dimensions_of_bonding": 3, "is_polar": false, "nearest_neighbours_Å": {"Y–Co": 2.87}, "neighbours": {"Y1": "5 Co (1 at 2.91, 3 at 2.94 and 1 at 2.96 Å) and 6 Y (3 at 3.35 and 3 at 3.36 Å)", "Y2": "7 Co (1 at 2.87, 3 at 2.89 and 3 at 2.92 Å) and 6 Y (3 at 3.35 and 3 at 3.39 Å)", "Co1": "8 Y (2 at 2.91 and 6 at 2.92 Å) and 6 Co at 3.33 Å", "Co2": "8 Y at 2.87 to 2.96 Å and 3 Co at 3.33 Å"}, "lowest_mixture_of_other_formulas": [{"formula": "YCo", "space_group": "R-3m", "share_of_atoms": 0.857, "formation_energy_eV_per_atom": -0.116, "structure_is_from": "the Materials Project"}, {"formula": "Y", "share_of_atoms": 0.143}], "energy_above_that_mixture_meV_per_atom": 95}, "measured": ["Measured on Y4Co3 (phase not stated): saturation moment per atom 0.013 μB (4.2 K, crystalline compound)."], "notes_on_the_results": {"notes": ["Another structure of this formula, one from Alexandria in space group P-3, lies 2 meV per atom below the crystal, which counts as a tie, and its volume is about 2% larger.", "In its magnetic order, a distortion strains the crystal by up to 1.0% and shifts atoms by up to 0.03 Å, which is averaged out in the structure that is given.", "Its electrons could fill whole bands, but these overlap the next by at least 1.30 eV."]}, "run_times": {"relaxation_and_ground_state": ["The learned potential PET-OMat, first guess at the structure, which DFT may not use (7 atoms): 6 s on 4 vCPUs (AMD EPYC).", "r²SCAN single point, 9 runs: from 5 s (7 atoms, 242 k-points, light settings) to 57 s (14 atoms, 121 k-points, spin-polarised, light settings) on 4 vCPUs (Intel Xeon), summing to 3.4 min.", "r²SCAN single point, 7 runs (spin-polarised): from 6 s to 18 s (both of those: 14 atoms, 128 k-points, light settings) on 16 vCPUs, summing to 74 s.", "r²SCAN relaxation, 2 runs (spin-polarised): 14 s (14 atoms, 120 k-points, 5 steps) and 15 s (7 atoms, 256 k-points, 6 steps) on 16 vCPUs.", "r²SCAN single point with band energies (14 atoms, 288 k-points, bands at 236 k-points, spin-polarised): 26 s on 16 vCPUs (AMD EPYC).", "Together these used 48 vCPU-minutes."]}}